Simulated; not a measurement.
{"formula": "Ba2Ag5Al5", "space_group": "Pmmm", "property": "orbital make-up of the electronic states", "method": {"name": "r²SCAN, with Löwdin's projections of the states", "program": "our DFT code", "known_error": "In our tests on 61 crystals, our DFT code and VASP agreed within 0.05 eV on a centre and 1 point on a share nine times in ten, but another choice of orbitals often changes a share by 10 to 60% of itself, and typically moves a centre by 0.1 eV, or by 0.3 for an early metal's d and 0.7 for a metal's p."}, "notes": ["Our DFT code projects the states on free atoms' orbitals, made orthogonal by Löwdin's method, and our own script averages over energy, so counts and shares are approximate.", "A shell's centre is the mean energy of the middle 80% of its filled states, over all its element's atoms, and its marks are the means around their 10% and 90% points. Its count includes its share of the bonds, so a formally empty shell has one too.", "Energies are from the Fermi level, and states are counted down to −12 eV, or −17 for Ba 5p and Al 3p. A shell may have gaps between its marks, so its centre is a mean and needn't be a level. Weight in a distant band can pull a mark far out, and the centre too.", "Densities of states are of both spins, and are converged to about 5%, except beside narrow peaks and in dips. Those at the Fermi level are averaged over about 0.1 eV, so beside a steep edge they take in its tail.", "The rest of the states lies in shells that aren't named, such as most elements' outer s, or in no orbital, as between the atoms. Most metals' empty p shells aren't projected on, so their neighbours' counts and shares take in part of that weight.", "The empty d shell of Ba is projected on for the shares, and not for the counts.", "The d shell of Ba is wide enough to take in part of the neighbours' states, so its weight at the Fermi level can be too high.", "These states are calculated without spin–orbit coupling, which would split Ba 5p."], "caution": "The crystal's structure or ground state is in some doubt; see the notes after the results.", "structure": {"cell": {"a": 4.504, "b": 5.639, "c": 10.256}, "sites": [["Ba", "1a", 0, 0, 0], ["Ba", "1g", 0, 0.5, 0.5], ["Ag", "1d", 0.5, 0, 0.5], ["Ag", "2q", 0, 0, 0.3165], ["Ag", "2r", 0, 0.5, 0.1722], ["Al", "1f", 0.5, 0.5, 0], ["Al", "4v", 0.5, 0.2514, 0.2486]], "relaxed_in": "r²SCAN", "starting_structure": "a calculated one from the Alexandria database"}, "values": {"filled_shells": {"Ba 5p": {"electrons_per_atom": 6.0, "centre_eV": -13.37, "lower_mark_eV": -13.5, "upper_mark_eV": -12.1}, "Ag 4d": {"electrons_per_atom": 9.8, "centre_eV": -5.26, "lower_mark_eV": -6.1, "upper_mark_eV": -4.3}, "Al 3p": {"electrons_per_atom": 2.6, "centre_eV": -2.73, "lower_mark_eV": -6.8, "upper_mark_eV": -0.4}}, "states_at_the_fermi_level_per_eV_per_atom": 0.41, "mean_states_per_eV_per_atom_in_ranges_from_the_fermi_level": {"−1.5 to 0 eV": 0.45, "−0.3 to 0 eV": 0.41, "0 to 0.3 eV": 0.35, "0 to 1.5 eV": 0.32}, "shares_at_the_fermi_level_percent": {"Al 3p": 49, "Ba 5d": 26, "Ag 4d": 6, "the rest": 19}, "states_at_the_fermi_level_per_eV_per_atom_of_its_element": {"Ba 5d": 0.64, "Ag 4d": 0.054, "Al 3p": 0.48}}, "ground_state": {"method": "r²SCAN", "program": "our DFT code", "energy_above_hull_meV_per_atom": 61, "magnetic_order": "none"}, "notes_on_the_results": {"notes": ["Within 1.5 eV of the Fermi level the density of states, per eV and atom and averaged over about 0.1 eV, is highest (0.54) at −1.20 eV. It stays above half of that from −2.18 to +0.68 eV, which reaches beyond those 1.5 eV. Within 1.5 eV of the Fermi level it is lowest (0.25) at +0.80 eV.", "The remaining notes are on the crystal's structure and ground state.", "The crystal lies 61 meV per atom above another structure of this formula, one from the Materials Project in space group Amm2."]}, "run_times": {"this_property": ["Our DFT code, r²SCAN single point with density of states, 2 runs (12 atoms, 224 k-points, 1,260-point k-mesh for the density of states): 36 to 43 s each on 16 vCPUs (Intel Xeon).", "Of these, the runs added for the analysis of the shells (methods run: r²SCAN) used 11 vCPU-minutes.", "Of these, the runs added for the analysis of the Fermi level (methods run: r²SCAN) used 9.6 vCPU-minutes.", "A calculation may also rest on runs that weren't added for it."]}}